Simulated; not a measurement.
{"reaction": "SeCl(SMe) → SeCl + SMe", "what": "Loss of SMe from chloro(methanethiolato)selenium as a radical, in the gas", "ligands": {"SMe": "methanethiolato"}, "about": "Each species is calculated as one uncharged molecule in vacuum, in its lowest form found, whatever its form in a real solid, liquid or vapour. Molecules are chosen to fill series, and some have never been made.", "series": ["Loss of SMe from MCl(SMe) as a radical, in the gas", "Loss of X from SeClX as a radical, in the gas", "Loss of SMe from Se(SMe)Z as a radical, in the gas"], "method": {"program": "The DFT code, in Gaussian basis sets, with all electrons and scalar relativity (X2C).", "structures": "Shapes, conformers and spins were searched with the learned potential OrbMol-v2. The lowest few of each spin were then relaxed in PBE0-D3(BJ), which also gave the harmonic vibrations. That used x2c-TZVPPall on C and H, and the energies' basis on other atoms.", "energies": "Single points on those structures, each with a search for lower electronic states, in x2c-TZVPPall (quadruple zeta from K on) with added diffuse functions, and with no counterpoise correction. Open shells are unrestricted, and so is a singlet where that lowers it. Each species has the spin that is lowest in ωB97M-V, which is the main method. ωB97M(2) is a double hybrid.", "CCSD(T)": "On restricted Hartree–Fock orbitals, in x2c-TZVPPall, plus MP2's change on going to x2c-QZVPPall with added diffuse functions. Hf to Hg instead have cc-pwCVTZ-PP and cc-pwCVQZ-PP, with core potentials. The valence is correlated, with any shells just under it, and the rest is frozen. It isn't extrapolated to a complete basis.", "thermal_terms": "An ideal gas at 1 bar, of rigid rotors with PBE0-D3(BJ)'s unscaled harmonic vibrations. The entropy of modes under about 100 cm⁻¹ is damped by Grimme's formula. Only one conformer counts, so entropies and free energies of floppy molecules are rough. All the methods share these terms, and the spin–orbit shift.", "charges_and_bond_orders": "Intrinsic charges and spin populations come from the DFT code's own form of intrinsic atomic orbitals, and bond orders are Wiberg–Mayer indices in similar orbitals.", "spin_orbit_coupling": "Only degenerate radicals' first-order lowering is counted, from their PBE0 orbitals, or for a free atom from the DFT code's built-in PBE atom."}, "check_against_measurements": "This reaction counts as unchecked, as the check had too few cases like it. On 36 measured main-group bond enthalpies (nearly all to H, halogens or alkyls, and none of them to Ga or In), ωB97M-V is off by a mean of 10 kJ/mol (3.1%), and passes the marks that were set beforehand.", "check_of_the_search": "Of 139 random reactions that were searched again, with 2.5 times the effort and other random starts, 0 of 263 species and 2 of 32 saddles came out over 4 kJ/mol lower. The largest fall in a barrier was 41 kJ/mol (13%). The reaction enthalpies moved by a mean of 0.1 kJ/mol (0.04%). That leaves out 1 whose repeat hadn't ended.", "products_less_reactants": {"enthalpy_at_298_K_kJ_per_mol": {"ωB97M-V": 232.8, "PBE0-D3(BJ)": 241.8, "r²SCAN-D4": 240.6, "ωB97M(2)": 240.3, "CCSD(T)": 234.4}, "agreement": "The 5 values agree on its sign. They span 9 kJ/mol, or 4% of ωB97M-V's.", "its_parts_kJ_per_mol": {"ωB97M-V electronic energy": 253.4, "spin–orbit shift": -12.7, "PBE0-D3(BJ) zero-point energy": -9.9, "heating to 298 K": 2.1}, "PBE0-D3(BJ)_entropy_at_298_K_J_per_mol_K": 142, "ωB97M-V_Gibbs_energy_at_1_bar_kJ_per_mol": {"298 K": 191, "500 K": 161, "700 K": 132}, "D3(BJ)_dispersion's_part_of_PBE0's_value_kJ_per_mol": 9.3}, "the_broken_bond_in_PBE0-D3(BJ)": {"ligand": "SMe", "distances_Å": {"Se–S": 2.13}, "bond_order": 1.13, "relaxed_force_constant_N_per_m": 252, "ligand's_intrinsic_charge_e": 0.04, "ligand's_Bader_charge_e": -0.03, "electronic_energy_to_part_the_unrelaxed_fragments_kJ_per_mol": 268, "their_relaxation_afterwards_kJ_per_mol": {"the rest": -5, "the ligand": -1}}, "ceilings_on_the_rate": {"method": "A rough ceiling, as no path was searched: the equilibrium constant, times the rate at which the two products would rejoin if every collision of hard spheres 5 Å across did so, and at most kT/h. A barrier to rejoining, a change of spin or the need to line up makes the real rate lower, perhaps by powers of ten. It's the forward rate alone, in the high-pressure limit, so a small molecule at a reactor's pressure can be far slower, and a surface far faster. The rates aren't checked against measurements, and an error of 10 kJ/mol changes one 8-fold at 300 °C. The methods share their entropies, whose error can be tenfold too, and isn't in the spread.", "200 °C": {"log10_of_the_rate_per_s": {"ωB97M-V": -8.4, "PBE0-D3(BJ)": -9.4, "r²SCAN-D4": -9.3, "ωB97M(2)": -9.2, "CCSD(T)": -8.6}, "spread_across_methods_in_powers_of_ten": 1.0, "in_ωB97M-V": {"set_by": "the products' parting", "ΔH_kJ_per_mol": 232, "log10_of_the_prefactor_of_exp(−ΔH/RT)_per_s": 17.2}}, "300 °C": {"log10_of_the_rate_per_s": {"ωB97M-V": -3.9, "PBE0-D3(BJ)": -4.8, "r²SCAN-D4": -4.6, "ωB97M(2)": -4.6, "CCSD(T)": -4.1}, "spread_across_methods_in_powers_of_ten": 0.8, "in_ωB97M-V": {"set_by": "the products' parting", "ΔH_kJ_per_mol": 232, "log10_of_the_prefactor_of_exp(−ΔH/RT)_per_s": 17.2}}, "400 °C": {"log10_of_the_rate_per_s": {"ωB97M-V": -0.8, "PBE0-D3(BJ)": -1.5, "r²SCAN-D4": -1.4, "ωB97M(2)": -1.4, "CCSD(T)": -0.9}, "spread_across_methods_in_powers_of_ten": 0.7, "in_ωB97M-V": {"set_by": "the products' parting", "ΔH_kJ_per_mol": 231, "log10_of_the_prefactor_of_exp(−ΔH/RT)_per_s": 17.1}}}, "species": [{"species": "SeCl(SMe)", "name": "chloro(methanethiolato)selenium", "formula": "CH3ClSSe", "spin": "singlet", "starts_relaxed": {"by the learned potential": 32, "by DFT, until clearly higher": 3}, "in_PBE0-D3(BJ)": {"bonds_to_the_centre": [{"ligand": "Cl", "count": 1, "distances_Å": {"Se–Cl": 2.195}, "bond_order": 0.84, "relaxed_force_constant_N_per_m": 204, "ligand's_intrinsic_charge_e": -0.27}, {"ligand": "SMe", "count": 1, "distances_Å": {"Se–S": 2.13}, "bond_order": 1.13, "relaxed_force_constant_N_per_m": 252, "ligand's_intrinsic_charge_e": 0.04}], "angles_degrees": {"Cl–Se–S": [104]}, "centre's_charge_e": {"intrinsic": 0.22, "Bader": 0.41}, "dipole_moment_D": 2.53, "highest_filled_level_eV": -6.91, "orbital_gap_eV": 4.66, "zero_point_energy_kJ_per_mol": 106.0, "entropy_at_298_K_J_per_mol_K": 348, "strongest_harmonic_infrared_bands_[cm⁻¹,km/mol]": [[375, 55], [966, 6], [1450, 11], [1466, 9], [3060, 9]], "atoms_Å": "Se 0.000 0.000 0.000; Cl -1.926 -0.971 0.409; C 0.060 1.880 2.476; S 0.838 0.346 1.927; H 0.522 2.129 3.433; H -1.008 1.726 2.621; H 0.239 2.681 1.762"}}, {"species": "SeCl", "name": "selenium monochloride", "formula": "ClSe", "spin": "doublet", "⟨S²⟩_in_ωB97M-V": 0.753, "starts_relaxed": {"by the learned potential": 8, "by DFT, until clearly higher": 1}, "in_PBE0-D3(BJ)": {"bonds_to_the_centre": [{"ligand": "Cl", "count": 1, "distances_Å": {"Se–Cl": 2.117}, "bond_order": 1.16, "relaxed_force_constant_N_per_m": 298, "ligand's_intrinsic_charge_e": -0.13}], "centre's_charge_e": {"intrinsic": 0.13, "Bader": 0.3}, "centre's_intrinsic_spin_population": 0.89, "dipole_moment_D": 0.67, "highest_filled_level_eV": -6.81, "orbital_gap_eV": 2.36, "zero_point_energy_kJ_per_mol": 2.7, "entropy_at_298_K_J_per_mol_K": 245, "strongest_harmonic_infrared_bands_[cm⁻¹,km/mol]": [[455, 21]], "atoms_Å": "Se 0.000 0.000 0.000; Cl -0.009 -1.930 0.871"}}, {"species": "SMe", "name": "methanethiyl radical", "formula": "CH3S", "smiles": "C[S]", "spin": "doublet", "⟨S²⟩_in_ωB97M-V": 0.753}], "run_times": ["search over shapes, conformers and spins, with the learned potential OrbMol-v2, 3 runs (2 to 7 atoms): 10 to 38 s each on 4 vCPUs (AMD EPYC, Intel Xeon).", "PBE0-D3(BJ) relaxations and vibrations, in the DFT code, 3 runs (2 to 7 atoms): 32 to 162 s each on 4 vCPUs (AMD EPYC).", "single points in four functionals, with PBE0's charges and bond orders, in the DFT code, 3 runs (2 to 7 atoms): 24 to 81 s each on 4 vCPUs (AMD EPYC).", "CCSD(T) in a triple-zeta basis, and MP2 in a quadruple-zeta one, in the DFT code (7 atoms): 29 s on 8 vCPUs (AMD EPYC).", "CCSD(T) in a triple-zeta basis, and MP2 in a quadruple-zeta one, in the DFT code, 2 runs (2 to 5 atoms): 15 to 16 s each on 4 vCPUs (AMD EPYC).", "PBE0-D3(BJ) single points of the two unrelaxed fragments, in the DFT code (2 atoms): 12 s on 4 vCPUs (AMD EPYC)."]}